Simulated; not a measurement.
{"formula": "Ag2HfTe3", "space_group": "P2_1/m", "property": "orbital make-up of the electronic states", "method": {"name": "r²SCAN+rVV10, with Löwdin's projections of the states", "program": "our DFT code", "known_error": "In our tests on 61 crystals, our DFT code and VASP agreed within 0.05 eV on a centre and 1 point on a share nine times in ten, but another choice of orbitals often changes a share by 10 to 60% of itself, and typically moves a centre by 0.1 eV, or by 0.3 for an early metal's d and 0.7 for a metal's p."}, "notes": ["Our DFT code projects the states on free atoms' orbitals, made orthogonal by Löwdin's method, and our own script averages over energy, so counts and shares are approximate.", "A shell's centre is the mean energy of the middle 80% of its filled states, over all its element's atoms, and its marks are the means around their 10% and 90% points. Its count includes its share of the bonds, so a formally empty shell has one too.", "Energies are from the valence-band top, and states are counted down to −12 eV, or −17 for Hf 5d, Te 5s and Te 5p. A shell may have gaps between its marks, so its centre is a mean and needn't be a level. Weight in a distant band can pull a mark far out, and the centre too.", "The shares of the highest filled and the lowest empty state are means over any states that are degenerate with them. Those within 0.3 eV can differ, since a flatter band nearby can outweigh that state.", "The rest of the states lies in shells that aren't named, such as most elements' outer s, or in no orbital, as between the atoms. Most metals' empty p shells aren't projected on, so their neighbours' counts and shares take in part of that weight.", "These states are calculated without spin–orbit coupling, which would split Hf 5d and Te 5p.", "The remaining notes are on the crystal's structure and ground state.", "r²SCAN+rVV10 puts Cu's and Ag's filled d levels too high, so such a compound's gap is typically 0.6 to 1.1 eV too narrow, and can close."], "caution": "The crystal's structure or ground state is in some doubt; see the notes after the results.", "values": {"filled_shells": {"Ag 4d": {"electrons_per_atom": 9.8, "centre_eV": -5.1, "lower_mark_eV": -6.0, "upper_mark_eV": -3.5}, "Hf 5d": {"electrons_per_atom": 2.9, "centre_eV": -3.12, "lower_mark_eV": null, "upper_mark_eV": -1.3}, "Te 5s": {"electrons_per_atom": 1.8, "centre_eV": -11.49, "lower_mark_eV": -12.2, "upper_mark_eV": -7.3}, "Te 5p": {"electrons_per_atom": 4.5, "centre_eV": -2.96, "lower_mark_eV": -5.6, "upper_mark_eV": -1.2}}, "shares_within_0.3_eV_of_the_valence_band_top_percent": {"Te 5p": 64, "Hf 5d": 21, "Ag 4d": 13, "the rest": 2}, "shares_within_0.3_eV_of_the_conduction_band_bottom_percent": {"Hf 5d": 72, "Te 5p": 14, "Ag 4d": 3, "Te 5s": 2, "the rest": 9}, "shares_of_the_highest_filled_state_percent": {"Te 5p": 63, "Hf 5d": 23, "Ag 4d": 13, "the rest": 1}, "shares_of_the_lowest_empty_state_percent": {"Hf 5d": 75, "Te 5p": 10, "Te 5s": 3, "Ag 4d": 2, "the rest": 11}}, "structure": {"cell": {"a": 7.805, "b": 4.068, "c": 10.898, "beta": 99.81}, "sites": [["Ag", "2e", 0.0631, 0.25, 0.4263], ["Ag", "2e", 0.5958, 0.25, 0.0776], ["Hf", "2e", 0.2349, 0.25, 0.7121], ["Te", "2e", 0.5786, 0.25, 0.8136], ["Te", "2e", 0.7003, 0.25, 0.4719], ["Te", "2e", 0.9502, 0.25, 0.169]], "relaxed_in": "r²SCAN+rVV10", "starting_structure": "a calculated one from the Alexandria database"}, "ground_state": {"method": "r²SCAN+rVV10", "program": "our DFT code", "energy_above_hull_meV_per_atom": 60, "magnetic_order": "none"}, "notes_on_the_results": {"notes": ["Part of Hf 5d lies far down, among the s bands, which pull its lower mark down to −8.4 eV, so that isn't given as a value.", "The remaining notes are on the crystal's structure and ground state.", "Another structure of this formula, one built by analogy with a form of Cu₂HfTe₃, in space group C2/m, lies 37 meV per atom below the crystal."]}, "run_times": {"this_property": ["Our DFT code, r²SCAN+rVV10 single point with density of states (12 atoms, 84 k-points, 672-point k-mesh for the density of states): 53 s on 16 vCPUs (AMD EPYC)."]}}